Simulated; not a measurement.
{"formula": "C12H10BiI3N2", "space_group": "P-1", "property": "electric field gradients and quadrupole couplings", "method": {"name": "r²SCAN+rVV10", "program": "dft", "known_error": "In our tests on 74 crystals, 83 quadrupole couplings of various elements lay typically 10% from the measured ones, and within 25% four times in five, though small ones can be far off."}, "notes": ["The gradients are for atoms at rest. Vzz is the tensor's principal value of largest size. A coupling is the size of eQVzz/h, for the isotope's tabulated quadrupole moment Q (Stone, IAEA, INDC(NDS)-0833, 2021, and for Bi arXiv:2503.19488). A site's number counts its element's sites in the structure's order. The gradients are calculated with harder PAW data than usual, which can change the gradients at elements other than Bi by about a tenth.", "Spin–orbit coupling is left out, which can move the gradients at and beside Bi and I. In our tests it moved some heavy elements' by next to nothing, and Bi's in Bi₂Se₃ by over half.", "Our tests had no ²H, and no ¹⁴N in a molecule. Where water or a CH₃, NH₃ or NH₄ group turns, a measured coupling is an average, and can be far smaller.", "The remaining notes are on the crystal's structure and ground state.", "Without spin–orbit coupling, the gap in r²SCAN+rVV10 of a compound of Pb, Bi or Po can be far wider than the real one, as it is in PbTe and Bi₂Te₃.", "With spin–orbit coupling a gap in r²SCAN+rVV10 is usually too narrow, so it needn't be nearer the real one than the gap without."], "caution": "The crystal's structure or ground state is in some doubt; see the notes after the results.", "structure": {"cell": {"a": 8.984, "b": 9.62, "c": 10.696, "alpha": 66.94, "beta": 85.01, "gamma": 78.1}, "sites": [["N", "2i", 0.1226, 0.0969, 0.2276], ["N", "2i", 0.2093, 0.2665, 0.79], ["H", "2i", 0.0597, 0.7667, 0.7188], ["H", "2i", 0.0507, 0.343, 0.9118], ["H", "2i", 0.0909, 0.4197, 0.2854], ["H", "2i", 0.1983, 0.5252, 0.9308], ["H", "2i", 0.3188, 0.972, 0.1791], ["H", "2i", 0.3269, 0.4925, 0.2763], ["H", "2i", 0.3813, 0.2045, 0.6698], ["H", "2i", 0.4111, 0.6521, 0.8653], ["H", "2i", 0.4838, 0.1496, 0.1733], ["H", "2i", 0.4566, 0.624, 0.3198], ["C", "2i", 0.0604, 0.2206, 0.2554], ["C", "2i", 0.1449, 0.3249, 0.2565], ["C", "2i", 0.1604, 0.3546, 0.8616], ["C", "2i", 0.2433, 0.4557, 0.8722], ["C", "2i", 0.2722, 0.0745, 0.1993], ["C", "2i", 0.3005, 0.3044, 0.2256], ["C", "2i", 0.3455, 0.2764, 0.7279], ["C", "2i", 0.3637, 0.175, 0.1956], ["C", "2i", 0.385, 0.4679, 0.8072], ["C", "2i", 0.3871, 0.4134, 0.231], ["C", "2i", 0.4357, 0.3733, 0.7344], ["C", "2i", 0.47, 0.5768, 0.8158], ["Bi", "2i", 0.0363, 0.0948, 0.7638], ["I", "2i", 0.1534, 0.6573, 0.4554], ["I", "2i", 0.2083, 0.8196, 0.0196], ["I", "2i", 0.263, 0.9922, 0.5897]], "relaxed_in": "r²SCAN+rVV10", "starting_structure": "a measured one from the Crystallography Open Database"}, "values": {"sites": {"N1": {"Vzz_1e21_V_per_m2": -5.68, "asymmetry": 0.09, "isotope": "14N", "quadrupole_coupling_size_MHz": 2.81, "highest_NQR_line_MHz": 2.17}, "N2": {"Vzz_1e21_V_per_m2": -6.27, "asymmetry": 0.16, "isotope": "14N", "quadrupole_coupling_size_MHz": 3.1, "highest_NQR_line_MHz": 2.45}, "H1": {"Vzz_1e21_V_per_m2": 2.66, "asymmetry": 0.08, "isotope": "2H", "quadrupole_coupling_size_MHz": 0.184, "highest_NQR_line_MHz": 0.142}, "H2": {"Vzz_1e21_V_per_m2": 2.66, "asymmetry": 0.09, "isotope": "2H", "quadrupole_coupling_size_MHz": 0.184, "highest_NQR_line_MHz": 0.142}, "H3": {"Vzz_1e21_V_per_m2": 2.74, "asymmetry": 0.07, "isotope": "2H", "quadrupole_coupling_size_MHz": 0.19, "highest_NQR_line_MHz": 0.145}, "H4": {"Vzz_1e21_V_per_m2": 2.75, "asymmetry": 0.07, "isotope": "2H", "quadrupole_coupling_size_MHz": 0.19, "highest_NQR_line_MHz": 0.146}, "H5": {"Vzz_1e21_V_per_m2": 2.69, "asymmetry": 0.09, "isotope": "2H", "quadrupole_coupling_size_MHz": 0.186, "highest_NQR_line_MHz": 0.144}, "H6": {"Vzz_1e21_V_per_m2": 2.66, "asymmetry": 0.09, "isotope": "2H", "quadrupole_coupling_size_MHz": 0.184, "highest_NQR_line_MHz": 0.142}, "H7": {"Vzz_1e21_V_per_m2": 2.64, "asymmetry": 0.08, "isotope": "2H", "quadrupole_coupling_size_MHz": 0.183, "highest_NQR_line_MHz": 0.141}, "H8": {"Vzz_1e21_V_per_m2": 2.69, "asymmetry": 0.09, "isotope": "2H", "quadrupole_coupling_size_MHz": 0.186, "highest_NQR_line_MHz": 0.144}, "H9": {"Vzz_1e21_V_per_m2": 2.76, "asymmetry": 0.08, "isotope": "2H", "quadrupole_coupling_size_MHz": 0.191, "highest_NQR_line_MHz": 0.147}, "H10": {"Vzz_1e21_V_per_m2": 2.71, "asymmetry": 0.07, "isotope": "2H", "quadrupole_coupling_size_MHz": 0.187, "highest_NQR_line_MHz": 0.144}, "C1": {"Vzz_1e21_V_per_m2": 3.89, "asymmetry": 0.69}, "C2": {"Vzz_1e21_V_per_m2": 3.63, "asymmetry": 0.07}, "C3": {"Vzz_1e21_V_per_m2": 3.68, "asymmetry": 0.64}, "C4": {"Vzz_1e21_V_per_m2": 3.47, "asymmetry": 0.12}, "C5": {"Vzz_1e21_V_per_m2": 3.66, "asymmetry": 0.73}, "C6": {"Vzz_1e21_V_per_m2": 4.33, "asymmetry": 0.15}, "C7": {"Vzz_1e21_V_per_m2": 3.8, "asymmetry": 0.7}, "C8": {"Vzz_1e21_V_per_m2": 3.56, "asymmetry": 0.06}, "C9": {"Vzz_1e21_V_per_m2": 4.37, "asymmetry": 0.15}, "C10": {"Vzz_1e21_V_per_m2": 3.81, "asymmetry": 0.42}, "C11": {"Vzz_1e21_V_per_m2": 3.69, "asymmetry": 0.07}, "C12": {"Vzz_1e21_V_per_m2": 3.71, "asymmetry": 0.45}, "Bi": {"Vzz_1e21_V_per_m2": 38.0, "asymmetry": 0.13, "Vzz_axis": "towards a neighbouring N", "isotope": "209Bi", "quadrupole_coupling_size_MHz": 388, "highest_NQR_line_MHz": 64.6}, "I1": {"Vzz_1e21_V_per_m2": 48.4, "asymmetry": 0.02, "isotope": "127I", "quadrupole_coupling_size_MHz": 806, "highest_NQR_line_MHz": 242}, "I2": {"Vzz_1e21_V_per_m2": -19.7, "asymmetry": 0.17, "isotope": "127I", "quadrupole_coupling_size_MHz": 329, "highest_NQR_line_MHz": 98.0}, "I3": {"Vzz_1e21_V_per_m2": 53.7, "asymmetry": 0.12, "isotope": "127I", "quadrupole_coupling_size_MHz": 894, "highest_NQR_line_MHz": 267}}}, "ground_state": {"method": "r²SCAN+rVV10", "program": "dft", "energy_above_hull_meV_per_atom": 204, "magnetic_order": "none"}, "notes_on_the_results": {"notes": ["By Löwdin's projections, Bi's p orbital along the axis of Vzz holds 0.60 electrons, and the two across it 0.77 each on average. These counts move charge from anions to cations, so they compare only between sites with like neighbours, and to about 0.03 electron. In our tests an imbalance of under 0.2 electron followed the gradient poorly.", "The remaining notes are on the crystal's structure and ground state.", "The ground state's band edges weren't searched for again with spin–orbit coupling, so its gap with that may be too wide."]}, "run_times": {"this_property": ["r²SCAN+rVV10 single point with electric field gradients (56 atoms, 60 k-points, 800 eV cutoff): 1.7 min on 16 vCPUs (AMD EPYC).", "r²SCAN+rVV10 single point (56 atoms, 60 k-points): 59 s on 16 vCPUs (AMD EPYC).", "Together these used 43 vCPU-minutes."]}}